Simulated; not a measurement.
{"series": "Responses to fields and strains: Fluorite oxides with 2 Ge on cation sites and 2 Ti on cation sites, in a cell of 32 formula units, stress-free", "what_changes": "the host", "about": "These values are gathered from the members' own records, and the series may have further members that aren't given here. A pair of members is compared in the methods that have both. The methods disagree on it if two put it in opposite orders, each by more than any stated margin, and it's otherwise too close to tell if one is within that margin. Signs are counted likewise. A percentage is null where the mean size is within the margin. Agreement between methods doesn't show that they're right.", "quantities": [{"quantity": "the polar phase's mean static permittivity", "methods_and_checks": ["DFT, for one domain at 0 K, from structures that the learned potential PET-MAD proposed. Each functional has its own relaxations. Against measurements, the static permittivity of stress-free cells in r²SCAN+rVV10 had errors of −31 to +145% (8 values) in HfO2 and its alloys and −11 to +27% (6 values) in ZrO2 and its alloys."], "members": [{"member": "Hf0.5Zr0.5O2", "note": "In HSE06 the polar cell lies 34% of the way from the pure phase to the tetragonal phase, so its piezoelectric constants can be far from an undistorted one's.", "r²SCAN+rVV10": 27.9, "r²SCAN": 32.7, "PBEsol": 28.8, "LDA": 26.4, "HSE06": 29.5}, {"member": "ZrO2", "note": "In r²SCAN+rVV10, r²SCAN and HSE06 the polar cell lies 34 to 37% of the way from the pure phase to the tetragonal phase, so its piezoelectric constants can be far from an undistorted one's. The polar phase's ions don't respond linearly to fields of ±1 MV/cm in r²SCAN+rVV10, so its linear values may hold only for much smaller ones.", "r²SCAN+rVV10": 33.8, "r²SCAN": 33.3, "PBEsol": 34.7, "LDA": 29.7, "HSE06": 31.2}], "agreement": {"margin": 0.3, "all methods": {"on_each_member's_sign": {"agree": 2, "disagree": 0}, "on_each_pair's_order": {"agree": 1, "disagree": 0}}, "r²SCAN against r²SCAN+rVV10": {"on_each_member's_sign": {"agree": 2, "disagree": 0}, "on_each_pair's_order": {"agree": 1, "disagree": 0}, "mean_difference": 2.15, "mean_absolute_difference_as_percent_of_the_mean_size": 8.6, "mean_absolute_difference_in_changes_between_members_as_percent_of_their_mean_size": 89.8}, "PBEsol against r²SCAN+rVV10": {"on_each_member's_sign": {"agree": 2, "disagree": 0}, "on_each_pair's_order": {"agree": 1, "disagree": 0}, "mean_difference": 0.9, "mean_absolute_difference_as_percent_of_the_mean_size": 2.9, "mean_absolute_difference_in_changes_between_members_as_percent_of_their_mean_size": 0.0}, "LDA against r²SCAN+rVV10": {"on_each_member's_sign": {"agree": 2, "disagree": 0}, "on_each_pair's_order": {"agree": 1, "disagree": 0}, "mean_difference": -2.8, "mean_absolute_difference_as_percent_of_the_mean_size": 9.1, "mean_absolute_difference_in_changes_between_members_as_percent_of_their_mean_size": 44.1}, "HSE06 against r²SCAN+rVV10": {"on_each_member's_sign": {"agree": 2, "disagree": 0}, "on_each_pair's_order": {"agree": 1, "disagree": 0}, "mean_difference": -0.5, "mean_absolute_difference_as_percent_of_the_mean_size": 6.8, "mean_absolute_difference_in_changes_between_members_as_percent_of_their_mean_size": 71.2}}}, {"quantity": "the polar phase's e33, in C/m²", "methods_and_checks": ["DFT, for one domain at 0 K, from structures that the learned potential PET-MAD proposed. Each functional has its own relaxations. Signs are for an axis along the polarisation, as counted from the fluorite structure. This quantity wasn't checked against measurements in HfO2 or ZrO2."], "members": [{"member": "Hf0.5Zr0.5O2", "note": "In HSE06 the polar cell lies 34% of the way from the pure phase to the tetragonal phase, so its piezoelectric constants can be far from an undistorted one's.", "r²SCAN+rVV10": -2.22, "r²SCAN": -3.45, "PBEsol": -1.98, "LDA": -2.15, "HSE06": -3.11}, {"member": "ZrO2", "note": "In r²SCAN+rVV10, r²SCAN and HSE06 the polar cell lies 34 to 37% of the way from the pure phase to the tetragonal phase, so its piezoelectric constants can be far from an undistorted one's. The polar phase's ions don't respond linearly to fields of ±1 MV/cm in r²SCAN+rVV10, so its linear values may hold only for much smaller ones.", "r²SCAN+rVV10": -2.23, "r²SCAN": -2.0, "PBEsol": -2.76, "LDA": -2.52, "HSE06": -2.12}], "agreement": {"margin": 0.015, "all methods": {"on_each_member's_sign": {"agree": 2, "disagree": 0}, "on_each_pair's_order": {"agree": 0, "disagree": 1}}, "r²SCAN against r²SCAN+rVV10": {"on_each_member's_sign": {"agree": 2, "disagree": 0}, "on_each_pair's_order": {"agree": 0, "disagree": 0, "too_close_to_tell": 1}, "mean_difference": -0.5, "mean_absolute_difference_as_percent_of_the_mean_size": 32.8, "mean_absolute_difference_in_changes_between_members_as_percent_of_their_mean_size": null}, "PBEsol against r²SCAN+rVV10": {"on_each_member's_sign": {"agree": 2, "disagree": 0}, "on_each_pair's_order": {"agree": 0, "disagree": 0, "too_close_to_tell": 1}, "mean_difference": -0.145, "mean_absolute_difference_as_percent_of_the_mean_size": 17.3, "mean_absolute_difference_in_changes_between_members_as_percent_of_their_mean_size": null}, "LDA against r²SCAN+rVV10": {"on_each_member's_sign": {"agree": 2, "disagree": 0}, "on_each_pair's_order": {"agree": 0, "disagree": 0, "too_close_to_tell": 1}, "mean_difference": -0.11, "mean_absolute_difference_as_percent_of_the_mean_size": 8.1, "mean_absolute_difference_in_changes_between_members_as_percent_of_their_mean_size": null}, "HSE06 against r²SCAN+rVV10": {"on_each_member's_sign": {"agree": 2, "disagree": 0}, "on_each_pair's_order": {"agree": 0, "disagree": 0, "too_close_to_tell": 1}, "mean_difference": -0.39, "mean_absolute_difference_as_percent_of_the_mean_size": 22.5, "mean_absolute_difference_in_changes_between_members_as_percent_of_their_mean_size": null}}}, {"quantity": "the polar phase's d33 with its plane clamped, in pm/V", "methods_and_checks": ["DFT, for one domain at 0 K, from structures that the learned potential PET-MAD proposed. Each functional has its own relaxations. Signs are for an axis along the polarisation, as counted from the fluorite structure. This quantity wasn't checked against measurements in HfO2 or ZrO2."], "members": [{"member": "Hf0.5Zr0.5O2", "note": "In HSE06 the polar cell lies 34% of the way from the pure phase to the tetragonal phase, so its piezoelectric constants can be far from an undistorted one's. The polar phase's softest strain has a modulus of 57 GPa in r²SCAN+rVV10, 20 GPa in r²SCAN, 56 GPa in PBEsol, 71 GPa in LDA and 18 GPa in HSE06, so the constants d that involve it are uncertain.", "r²SCAN+rVV10": -6.02, "r²SCAN": -13.25, "PBEsol": -5.49, "LDA": -5.73, "HSE06": -9.76}, {"member": "ZrO2", "note": "In r²SCAN+rVV10, r²SCAN and HSE06 the polar cell lies 34 to 37% of the way from the pure phase to the tetragonal phase, so its piezoelectric constants can be far from an undistorted one's. The polar phase's softest strain has a modulus of 30 GPa in r²SCAN+rVV10, 22 GPa in r²SCAN, 43 GPa in PBEsol, 62 GPa in LDA and 17 GPa in HSE06, so the constants d that involve it are uncertain. The polar phase's ions don't respond linearly to fields of ±1 MV/cm in r²SCAN+rVV10, so its linear values may hold only for much smaller ones.", "r²SCAN+rVV10": -6.39, "r²SCAN": -6.04, "PBEsol": -8.26, "LDA": -6.97, "HSE06": -6.29}], "agreement": {"margin": 0.05, "all methods": {"on_each_member's_sign": {"agree": 2, "disagree": 0}, "on_each_pair's_order": {"agree": 0, "disagree": 1}}, "r²SCAN against r²SCAN+rVV10": {"on_each_member's_sign": {"agree": 2, "disagree": 0}, "on_each_pair's_order": {"agree": 0, "disagree": 1}, "mean_difference": -3.44, "mean_absolute_difference_as_percent_of_the_mean_size": 61.1, "mean_absolute_difference_in_changes_between_members_as_percent_of_their_mean_size": 2048.6}, "PBEsol against r²SCAN+rVV10": {"on_each_member's_sign": {"agree": 2, "disagree": 0}, "on_each_pair's_order": {"agree": 1, "disagree": 0}, "mean_difference": -0.67, "mean_absolute_difference_as_percent_of_the_mean_size": 19.3, "mean_absolute_difference_in_changes_between_members_as_percent_of_their_mean_size": 648.6}, "LDA against r²SCAN+rVV10": {"on_each_member's_sign": {"agree": 2, "disagree": 0}, "on_each_pair's_order": {"agree": 1, "disagree": 0}, "mean_difference": -0.145, "mean_absolute_difference_as_percent_of_the_mean_size": 7.0, "mean_absolute_difference_in_changes_between_members_as_percent_of_their_mean_size": 235.1}, "HSE06 against r²SCAN+rVV10": {"on_each_member's_sign": {"agree": 2, "disagree": 0}, "on_each_pair's_order": {"agree": 0, "disagree": 1}, "mean_difference": -1.82, "mean_absolute_difference_as_percent_of_the_mean_size": 30.9, "mean_absolute_difference_in_changes_between_members_as_percent_of_their_mean_size": 1037.8}}}, {"quantity": "the tetragonal phase's mean static permittivity", "methods_and_checks": ["DFT, for one domain at 0 K, from structures that the learned potential PET-MAD proposed. Each functional has its own relaxations. Against measurements, the static permittivity of stress-free cells in r²SCAN+rVV10 had errors of −31 to +145% (8 values) in HfO2 and its alloys and −11 to +27% (6 values) in ZrO2 and its alloys."], "members": [{"member": "Hf0.5Zr0.5O2", "note": "In r²SCAN, PBEsol, LDA and HSE06 the tetragonal cell has distorted with the cell's own period, and only 21 to 71% of the Hf and Zr that could have eight bonds keep them. That can halve its permittivity. In r²SCAN+rVV10 the tetragonal cell would deform if it were wholly free, so its permittivity is only that of a held cell. The other methods weren't tested for that. The tetragonal phase's atoms moved further after its cell was relaxed, which leaves a stress of 0.5 GPa in LDA.", "PBEsol": 45.7, "LDA": 40.7, "HSE06": 22.6}, {"member": "ZrO2", "note": "In r²SCAN and HSE06 the tetragonal cell has distorted with the cell's own period, and only 68 to 75% of the Hf and Zr that could have eight bonds keep them. That can halve its permittivity. The other methods are in a less distorted form.", "r²SCAN+rVV10": 43.3, "r²SCAN": 42.6, "PBEsol": 44.0, "LDA": 38.1, "HSE06": 39.0}]}, {"quantity": "the monoclinic phase's mean static permittivity", "methods_and_checks": ["DFT, for one domain at 0 K, from structures that the learned potential PET-MAD proposed. Each functional has its own relaxations. Against measurements, the static permittivity of stress-free cells in r²SCAN+rVV10 had errors of −31 to +145% (8 values) in HfO2 and its alloys and −11 to +27% (6 values) in ZrO2 and its alloys."], "members": [{"member": "Hf0.5Zr0.5O2", "r²SCAN+rVV10": 21.1, "r²SCAN": 21.1, "PBEsol": 21.8, "LDA": 20.1, "HSE06": 20.5}, {"member": "ZrO2", "r²SCAN+rVV10": 21.8, "r²SCAN": 22.2, "PBEsol": 22.9, "LDA": 21.1, "HSE06": 22.2}], "agreement": {"margin": 0.2, "all methods": {"on_each_member's_sign": {"agree": 2, "disagree": 0}, "on_each_pair's_order": {"agree": 1, "disagree": 0}}, "r²SCAN against r²SCAN+rVV10": {"on_each_member's_sign": {"agree": 2, "disagree": 0}, "on_each_pair's_order": {"agree": 1, "disagree": 0}, "mean_difference": 0.2, "mean_absolute_difference_as_percent_of_the_mean_size": 0.9, "mean_absolute_difference_in_changes_between_members_as_percent_of_their_mean_size": 57.1}, "PBEsol against r²SCAN+rVV10": {"on_each_member's_sign": {"agree": 2, "disagree": 0}, "on_each_pair's_order": {"agree": 1, "disagree": 0}, "mean_difference": 0.9, "mean_absolute_difference_as_percent_of_the_mean_size": 4.2, "mean_absolute_difference_in_changes_between_members_as_percent_of_their_mean_size": 57.1}, "LDA against r²SCAN+rVV10": {"on_each_member's_sign": {"agree": 2, "disagree": 0}, "on_each_pair's_order": {"agree": 1, "disagree": 0}, "mean_difference": -0.85, "mean_absolute_difference_as_percent_of_the_mean_size": 4.0, "mean_absolute_difference_in_changes_between_members_as_percent_of_their_mean_size": 42.9}, "HSE06 against r²SCAN+rVV10": {"on_each_member's_sign": {"agree": 2, "disagree": 0}, "on_each_pair's_order": {"agree": 1, "disagree": 0}, "mean_difference": -0.1, "mean_absolute_difference_as_percent_of_the_mean_size": 2.3, "mean_absolute_difference_in_changes_between_members_as_percent_of_their_mean_size": 142.9}}}]}